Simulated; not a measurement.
{"formula": "Li2UTa3N6", "space_group": "C2/m", "property": "relaxed structure and formation energy", "method": {"name": "r²SCAN", "program": "dft", "known_error": "On compounds of Pa to Cm in our tests, with or without rVV10, it missed over 50 measured formation enthalpies by 0.07 to 0.08 eV per atom and 147 volumes by 2.2% on average. Its competing phases and elements may have used any of our builds. Put on one zero, their energies agreed within 0.13 meV per atom in nine of ten, but about one magnetic run in fifty ended in another state."}, "notes": ["A learned potential took the relaxation's first steps, and DFT finished it. No distortion of lower symmetry was looked for, except any that an order of spins or orbitals brings, so the crystal may be unstable against one.", "The values with spin–orbit coupling rest on a further run, with no atom moved and the spins started along c. All the others leave it out. With Pa to Cm we haven't tested the coupling's effect on the formation energy against measurement, and it can differ much between functionals and between programs.", "The hull is built from a list of measured and predicted phases of these elements, in the same method. Most of those were relaxed by a learned potential and then loosely by DFT, which in a few left the potential's cell as it was.", "In our tests the cohesive energies of 22 transition metals missed by 0.4 eV per atom on average, and a compound carries its elements' errors in proportion.", "In our tests the cohesive energies of Th to Cm missed by up to 1 eV per atom.", "The states at the Fermi level are averaged over about 0.1 eV.", "A label such as Ta1 counts that element's sites, in the structure's order.", "The formation energy is relative to bcc Li, α-U, bcc Ta and N₂ molecules.", "Our list of phases has no other structure of this formula, so none was compared.", "A partly filled 5f shell has several states in r²SCAN, and a calculation can end in one that is up to 0.1 eV per atom above the lowest, with another gap and another ranking of the magnetic orders. In our tests, r²SCAN's volumes for metals with moments on uranium ran from 4% too small to 7% too large. In our tests against measurement, r²SCAN bound U₂N₃ too strongly, by 0.12 to 0.15 eV per atom, though it had UN's formation energy right.", "The moments on uranium are the spins alone, without the orbital moment, which opposes the spin and is usually as large or larger. The real moments on uranium, and their order, may be quite different, and in many such metals they vanish.", "Uranium has no stable isotope, so this crystal is radioactive.", "DFT can miss strong correlation in the 5f bands of uranium, so the real states at the Fermi level may be quite different."], "caution": "Some of these results are doubtful; see the notes after them.", "structure": {"cell": {"a": 5.346, "b": 9.299, "c": 5.559, "beta": 107.84}, "sites": [["Li", "4g", 0, 0.3327, 0], ["U", "2a", 0, 0, 0], ["Ta", "2d", 0, 0.5, 0.5], ["Ta", "4h", 0, 0.1817, 0.5], ["N", "4i", 0.2345, 0, 0.7215], ["N", "8j", 0.2481, 0.3323, 0.7365]], "relaxed_in": "r²SCAN", "before_relaxation": {"source": "a calculated one from the Alexandria database", "space_group": "C2/m", "cell": {"a": 5.355, "b": 9.32, "c": 5.549, "beta": 107.97}, "sites": [["Li", "4g", 0, 0.3333, 0], ["U", "2a", 0, 0, 0], ["Ta", "2d", 0, 0.5, 0.5], ["Ta", "4h", 0, 0.181, 0.5], ["N", "4i", 0.2367, 0, 0.7274], ["N", "8j", 0.2472, 0.3337, 0.742]]}}, "values": {"formation_energy_eV_per_atom": -1.361, "energy_above_hull_meV_per_atom": 34, "cohesive_energy_eV_per_atom": 6.46, "band_gap_eV": 0.0, "states_at_fermi_level_per_eV_per_atom": 0.35, "unenhanced_sommerfeld_coefficient_mJ_per_K2_per_mol_of_atoms": 0.83, "density_g_per_cm3": 11.09, "volume_Å3_per_atom": 10.96, "magnetic_order": "antiferromagnetic", "kind_of_order_is_decided_in_this_method": true, "net_moment_μB_per_formula_unit": 0.0, "formation_energy_with_spin_orbit_eV_per_atom": -1.369, "band_gap_with_spin_orbit_eV": 0.0, "states_at_fermi_level_with_spin_orbit_per_eV_per_atom": 0.28, "dimensions_of_bonding": 3, "is_polar": false, "nearest_neighbours_Å": {"Ta–N": 2.09, "Li–N": 2.26, "U–N": 2.27}, "neighbours": {"Li": "6 N (4 at 2.26 and 2 at 2.34 Å) [LiN₆ octahedron, angles 84 to 97°]", "U": "6 N (2 at 2.27 and 4 at 2.28 Å), 6 Li at 3.09 Å and 6 Ta (2 at 3.21 and 4 at 3.25 Å) [UN₆ octahedron, angles 84 to 96°]", "Ta1": "6 N (2 at 2.15 and 4 at 2.20 Å), 6 Ta (2 at 2.96 and 4 at 3.16 Å), 4 Li at 3.19 Å and 2 U at 3.21 Å [TaN₆ octahedron]", "Ta2": "6 N (2 at 2.09, 2 at 2.16 and 2 at 2.24 Å), 6 Ta (3 at 2.96, 2 at 3.16 and 1 at 3.38 Å), 4 Li (2 at 3.11 and 2 at 3.22 Å) and 2 U at 3.25 Å [TaN₆ octahedron, angles 82 to 96°]", "N1": "3 Ta (1 at 2.15 and 2 at 2.24 Å), 1 U at 2.27 Å and 2 Li at 2.34 Å", "N2": "3 Ta (1 at 2.09, 1 at 2.16 and 1 at 2.20 Å), 2 Li at 2.26 Å and 1 U at 2.28 Å"}, "shortest_distances_of_other_pairs_Å": {"Li–Li": 3.08}, "lowest_mixture_of_other_formulas": [{"formula": "LiTa3N4", "space_group": "Pnn2", "share_of_atoms": 0.667, "formation_energy_eV_per_atom": -1.379, "structure_is_from": "the Materials Project"}, {"formula": "LiUN2", "space_group": "I4_1/amd", "share_of_atoms": 0.333, "formation_energy_eV_per_atom": -1.425, "structure_is_from": "the Materials Project"}], "energy_above_that_mixture_meV_per_atom": 34}, "notes_on_the_results": {"notes": ["Through its 6 N, Li shares edges with 3 Li, 3 U and 6 Ta, and corners with 6 Ta. Through its 6 N, U shares edges with 6 Li and 6 Ta, and corners with 6 Ta. Through its 6 N, each Ta shares edges with 4 Li, 2 U and 6 Ta, and corners with 4 Li and 2 U.", "Only some starts reach its moments, and DFT often gives such a metal moments that the real one lacks, so this one's may not be real.", "Spin–orbit coupling takes its largest spin moment from 0.88 to 0.38 μB."]}, "run_times": {"relaxation_and_ground_state": ["The learned potential PET-OMat, first guess at the structure, which DFT may not use (12 atoms): 7 s on 4 vCPUs (AMD EPYC).", "r²SCAN single point, 3 runs (12 atoms): from 7 s (360 k-points, light settings) to 18 s (80 k-points, spin-polarised) on 4 vCPUs, summing to 37 s.", "r²SCAN single point, 11 runs: from 6 s (12 atoms, 360 k-points, spin-polarised, light settings) to 28 s (24 atoms, 400 k-points, spin-polarised) on 16 vCPUs, summing to 2.4 min.", "r²SCAN relaxation, 4 runs: from 25 s (12 atoms, 288 k-points, 7 steps) to 4.9 min (24 atoms, 144 k-points, spin-polarised, 13 steps) on 16 vCPUs, summing to 6.8 min.", "r²SCAN single point (12 atoms, 360 k-points, spin-polarised, light settings): 57 s on 16 vCPUs (AMD EPYC).", "r²SCAN single point with band energies (24 atoms, 400 k-points, bands at 246 k-points, spin-polarised): 41 s on 16 vCPUs (AMD EPYC).", "r²SCAN single point with density of states (24 atoms, 80 k-points, 640-point k-mesh for the density of states, spin-polarised): 1.9 min on 16 vCPUs (Intel Xeon).", "r²SCAN+SOC single point with density of states (24 atoms, 80 k-points, 640-point k-mesh for the density of states): 60 s on 16 vCPUs (AMD EPYC).", "Together these used 3.7 vCPU-hours."]}}